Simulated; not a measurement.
{"reaction": "AsH2(tBu) → As(tBu) + H2", "what": "Reductive elimination of H–H from (tert-butyl)arsine, in the gas", "ligands": {"tBu": "tert-butyl"}, "about": "Each species is calculated as one uncharged molecule in vacuum, in its lowest form found, whatever its form in a real solid, liquid or vapour. Molecules are chosen to fill series, and some have never been made.", "method": {"program": "The DFT code, in Gaussian basis sets, with all electrons and scalar relativity (X2C).", "structures": "Shapes, conformers and spins were searched with the learned potential OrbMol-v2. The lowest few of each spin were then relaxed in PBE0-D3(BJ), which also gave the harmonic vibrations. That used x2c-TZVPPall on C and H, and the energies' basis on other atoms.", "energies": "Single points on those structures, each with a search for lower electronic states, in x2c-TZVPPall (quadruple zeta from K on) with added diffuse functions, and with no counterpoise correction. Open shells are unrestricted, and so is a singlet where that lowers it. Each species has the spin that is lowest in ωB97M-V, which is the main method. ωB97M(2) is a double hybrid.", "CCSD(T)": "On restricted Hartree–Fock orbitals, in x2c-TZVPPall, plus MP2's change on going to x2c-QZVPPall with added diffuse functions. Hf to Hg instead have cc-pwCVTZ-PP and cc-pwCVQZ-PP, with core potentials. The valence is correlated, with any shells just under it, and the rest is frozen. It isn't extrapolated to a complete basis.", "thermal_terms": "An ideal gas at 1 bar, of rigid rotors with PBE0-D3(BJ)'s unscaled harmonic vibrations. The entropy of modes under about 100 cm⁻¹ is damped by Grimme's formula. Only one conformer counts, so entropies and free energies of floppy molecules are rough. All the methods share these terms, and the spin–orbit shift.", "charges_and_bond_orders": "Intrinsic charges and spin populations come from the DFT code's own form of intrinsic atomic orbitals, and bond orders are Wiberg–Mayer indices in similar orbitals.", "spin_orbit_coupling": "Only degenerate radicals' first-order lowering is counted, from their PBE0 orbitals, or for a free atom from the DFT code's built-in PBE atom."}, "check_against_measurements": "This reaction counts as unchecked, as the check had too few cases like it. On 16 measured enthalpies of reductive elimination (of H2, CH4, SiH4 or a halogen, mostly from groups 13 and 14), ωB97M-V is off by a mean of 11 kJ/mol (3.7%), and passes the marks that were set beforehand.", "check_of_the_search": "Of 139 random reactions that were searched again, with 2.5 times the effort and other random starts, 0 of 263 species and 2 of 32 saddles came out over 4 kJ/mol lower. The largest fall in a barrier was 41 kJ/mol (13%). The reaction enthalpies moved by a mean of 0.1 kJ/mol (0.04%). That leaves out 1 whose repeat hadn't ended.", "products_less_reactants": {"enthalpy_at_298_K_kJ_per_mol": {"ωB97M-V": 164.3, "PBE0-D3(BJ)": 166.5, "r²SCAN-D4": 161.0, "ωB97M(2)": 169.3, "CCSD(T)": 160.7}, "agreement": "The 5 values agree on its sign. They span 9 kJ/mol, or 5% of ωB97M-V's.", "its_parts_kJ_per_mol": {"ωB97M-V electronic energy": 174.3, "spin–orbit shift": 0.0, "PBE0-D3(BJ) zero-point energy": -16.7, "heating to 298 K": 6.7}, "PBE0-D3(BJ)_entropy_at_298_K_J_per_mol_K": 119, "ωB97M-V_Gibbs_energy_at_1_bar_kJ_per_mol": {"298 K": 129, "500 K": 104, "700 K": 79}, "D3(BJ)_dispersion's_part_of_PBE0's_value_kJ_per_mol": 4.2}, "barrier": {"path": "One step, in the reactant's spin, in which a hydrogen moves from the centre to the ligand, which leaves. No other mechanism was searched, and one may be faster. No saddle in the product's spin was searched, nor the crossing to it, so the real rate may be higher or lower by powers of ten.", "no_result": "The learned potential OrbMol-v2 found a saddle point, but neither PBE0-D3(BJ) nor ωB97M-V gave one from it that joins these reactants and products. That doesn't show that there is none."}, "species": [{"species": "AsH2(tBu)", "name": "(tert-butyl)arsine", "formula": "C4H11As", "spin": "singlet", "starts_relaxed": {"by the learned potential": 24, "by DFT, until clearly higher": 1}, "in_PBE0-D3(BJ)": {"bonds_to_the_centre": [{"ligand": "H", "count": 2, "distances_Å": {"As–H": 1.522}, "bond_order": 0.98, "relaxed_force_constant_N_per_m": 277, "ligand's_intrinsic_charge_e": -0.03}, {"ligand": "tBu", "count": 1, "distances_Å": {"As–C": 1.999}, "bond_order": 0.93, "relaxed_force_constant_N_per_m": 210, "ligand's_intrinsic_charge_e": -0.1}], "angles_degrees": {"C–As–H": [96], "H–As–H": [92]}, "centre's_charge_e": {"intrinsic": 0.17, "Bader": 0.78}, "dipole_moment_D": 1.11, "highest_filled_level_eV": -7.02, "orbital_gap_eV": 6.68, "zero_point_energy_kJ_per_mol": 359.8, "entropy_at_298_K_J_per_mol_K": 355, "strongest_harmonic_infrared_bands_[cm⁻¹,km/mol]": [[2172, 100], [2185, 114], [3022, 61], [3030, 48], [3098, 67]], "atoms_Å": "As 0.000 0.000 0.000; H 0.376 1.442 -0.311; H -0.276 0.331 1.460; C -1.885 0.188 -2.120; C -1.900 0.164 -0.598; C -2.628 -1.076 -0.098; C -2.561 1.420 -0.056; H -1.357 1.064 -2.503; H -2.910 0.225 -2.503; H -1.408 -0.703 -2.534; H -2.644 -1.121 0.993; H -3.667 -1.064 -0.444; H -2.166 -1.994 -0.469; H -2.046 2.321 -0.394; H -3.599 1.477 -0.402; H -2.571 1.428 1.036"}}, {"species": "As(tBu)", "name": "(tert-butyl)arsenic", "formula": "C4H9As", "spin": "triplet", "⟨S²⟩_in_ωB97M-V": 2.005, "spins_tried": ["singlet", "triplet"], "starts_relaxed": {"by the learned potential": 34, "by DFT, until clearly higher": 2}, "in_PBE0-D3(BJ)": {"bonds_to_the_centre": [{"ligand": "tBu", "count": 1, "distances_Å": {"As–C": 1.995}, "bond_order": 0.94, "relaxed_force_constant_N_per_m": 205, "ligand's_intrinsic_charge_e": -0.11}], "centre's_charge_e": {"intrinsic": 0.11, "Bader": 0.23}, "centre's_intrinsic_spin_population": 2.0, "dipole_moment_D": 1.28, "highest_filled_level_eV": -6.29, "orbital_gap_eV": 3.96, "zero_point_energy_kJ_per_mol": 316.8, "entropy_at_298_K_J_per_mol_K": 343, "strongest_harmonic_infrared_bands_[cm⁻¹,km/mol]": [[1196, 20], [1390, 23], [3020, 113], [3094, 58], [3121, 56]], "atoms_Å": "As 0.000 0.000 0.000; C -1.469 2.460 0.187; C -1.297 1.164 0.970; C -2.628 0.429 1.074; C -0.744 1.456 2.360; H -1.855 2.276 -0.818; H -2.181 3.115 0.703; H -0.526 3.004 0.093; H -2.529 -0.508 1.626; H -3.357 1.053 1.603; H -3.040 0.200 0.089; H -0.604 0.540 2.939; H 0.215 1.976 2.312; H -1.443 2.095 2.911"}}, {"species": "H2", "name": "hydrogen", "formula": "H2", "smiles": "[H][H]", "spin": "singlet"}], "run_times": ["search over shapes, conformers and spins, with the learned potential OrbMol-v2, 3 runs (2 to 16 atoms): 10 to 69 s each on 4 vCPUs (AMD EPYC).", "PBE0-D3(BJ) relaxations and vibrations, in the DFT code (16 atoms): 43 s on 8 vCPUs (AMD EPYC).", "single points in four functionals, with PBE0's charges and bond orders, in the DFT code (16 atoms): 44 s on 8 vCPUs (AMD EPYC).", "PBE0-D3(BJ) relaxations and vibrations, in the DFT code, 2 runs (2 to 14 atoms): 3 to 251 s each on 4 vCPUs (AMD EPYC).", "single points in four functionals, with PBE0's charges and bond orders, in the DFT code, 2 runs (2 to 14 atoms): 10 to 120 s each on 4 vCPUs (AMD EPYC).", "CCSD(T) in a triple-zeta basis, and MP2 in a quadruple-zeta one, in the DFT code, 2 runs (14 to 16 atoms): 55 to 315 s each on 16 vCPUs (AMD EPYC).", "CCSD(T) in a triple-zeta basis, and MP2 in a quadruple-zeta one, in the DFT code (2 atoms): 3 s on 4 vCPUs (AMD EPYC).", "search for the saddle point, with the learned potential OrbMol-v2 (16 atoms): 255 s on 4 vCPUs (AMD EPYC).", "PBE0-D3(BJ) saddle search and vibrations, in the DFT code (16 atoms): 349 s on 8 vCPUs (AMD EPYC).", "ωB97M-V saddle search, relaxations and vibrations, in the DFT code (16 atoms): 367 s on 8 vCPUs (AMD EPYC)."]}